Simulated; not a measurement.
{"formula": "Li2Sn(OH)6·2H2O", "space_group": "P2_1/c", "property": "lattice thermal conductivity", "of": {"temperature_K": 600}, "method": {"name": "the phonons' Boltzmann equation with three-phonon, four-phonon and isotope scattering, and wave-like tunnelling between branches, on forces from r²SCAN+rVV10", "program": "The DFT code, phono3py 4.13 and FourPhonon 1.3, with our own scripts for the force constants", "known_error": "In our tests near 300 K, some in PBEsol, crystals that were too anharmonic for this method or had imaginary modes came out at 0.3 to 4 times the measured value."}, "notes": ["An element's sites are numbered in the order in which the structure lists them.", "Wavevectors q are in the reciprocal axes of the conventional cell.", "The values leave out spin–orbit coupling.", "The remaining notes are on the crystal's structure and ground state.", "The gap in r²SCAN+rVV10 is typically 20 to 30% too narrow, by our tests."], "caution": "Some of these results are doubtful; see the notes after them.", "structure": {"cell": {"a": 6.043, "b": 10.284, "c": 5.957, "beta": 117.98}, "sites": [["Li", "4e", 0.3274, 0.0665, 0.655], ["Sn", "2a", 0, 0, 0], ["O", "4e", 0.0896, 0.1165, 0.7721], ["O", "4e", 0.2111, 0.1202, 0.3074], ["O", "4e", 0.3261, 0.6057, 0.6051], ["O", "4e", 0.3497, 0.6281, 0.1792], ["H", "4e", 0.0646, 0.6227, 0.8894], ["H", "4e", 0.1507, 0.2103, 0.2885], ["H", "4e", 0.3014, 0.6972, 0.6328], ["H", "4e", 0.3594, 0.6242, 0.3515], ["H", "4e", 0.477, 0.1314, 0.3036]], "relaxed_in": "r²SCAN+rVV10", "starting_structure": "a measured one from the Crystallography Open Database"}, "values": {"conductivity_W_per_m_K": null}, "ground_state": {"method": "r²SCAN+rVV10", "program": "dft", "energy_above_hull_meV_per_atom": 0, "magnetic_order": "none"}, "notes_on_the_results": {"notes": ["The conductivity isn't settled, since the calculation gives its phonons a mean width of 12.8% of their frequencies, which is too wide for the method, whose limit is 8%. That width may be the method's error, since the crystal has stiff bonds, with phonons up to 3539 cm⁻¹, and where such bonds swing, as in a molecular ion, this method can overstate four-phonon scattering. Without four-phonon scattering, whose calculated rates are unsure once they are so high, the mean width would be 3.4%. The fitted force constants give no imaginary phonon.", "Much of the heat would pass by tunnelling between modes, which this method overestimates in a crystal of weakly bound layers, chains or molecules. The solution itself came to 3.21 W/(m K), as a mean over directions. That and the figures below may be far off, and count as no values. In our tests, crystals that were too anharmonic mostly came out at 0.4 to 0.9 times their measured conductivities, but CuI at 4 times. The force constants were fitted to the forces in 70 randomly displaced supercells, with Born charges found by perturbation theory with r²SCAN.", "By direction, the solution came to 3.81 W/(m K) along a, 2.31 along b and 3.53 along c. The lowest isn't settled, since much of it is tunnelling between modes, which this method overestimates across weakly bound layers or chains.", "The heat capacity is 3.71 MJ/(m³ K). In displacements as large as classical thermal motion's, the cubic forces are 30% of the harmonic ones. The strongest bonds set that figure, which says little of a loosely held atom. Over all the modes, most of which carry little heat, the phonons' widths are on average 12.8% of their frequencies, and would be 3.4% without four-phonon scattering. Four-phonon collisions make 25% of the scattering of those that carry the heat.", "Half of the heat is carried by phonons below 59 cm⁻¹, and nine tenths below 165, in a spectrum that reaches 3539 and whose widest gap runs from 1603 to 2948. Half is carried by free paths of over 14 nm, in modes that hold 0.65% of the heat capacity. Half is carried by phonons that are faster than 2.7 km/s, and half by those that live longer than 4.3 ps. These medians follow whichever modes still carry the heat, so more scattering can raise them.", "By frequency, 35% of the heat is carried below 50 cm⁻¹, and from there, in steps of 25 cm⁻¹, the shares are 35, 14, 3, 2, 2, 2, 1 and 1%, with 5% above 250. By branch, counted from the lowest at each wavevector, the first 6 carry 27, 23, 12, 12, 11 and 2%, and the other 120 together 13%.", "These are the 8 modes with the largest shares of the heat on this mesh of 105 wavevectors, each with its number of equivalent wavevectors, its frequency, speed and lifetime, and their joint share: branch 2 at q = (0, 0, 1/7), ×2, 31 cm⁻¹, 3.3 km/s, 26 ps, 4.8%; branch 1 at q = (0, 1/3, 1/7), ×4, 37 cm⁻¹, 2.9 km/s, 12 ps, 3.9%; branch 2 at q = (1/5, 0, −1/7), ×2, 38 cm⁻¹, 3.1 km/s, 16 ps, 3.4%; branch 4 at q = (1/5, 0, −1/7), ×2, 67 cm⁻¹, 5.2 km/s, 5.2 ps, 3.2%; branch 3 at q = (0, 0, 1/7), ×2, 53 cm⁻¹, 5.5 km/s, 5.8 ps, 2.9%; branch 1 at q = (1/5, 1/3, 0), ×4, 46 cm⁻¹, 2.9 km/s, 9.5 ps, 2.9%; branch 2 at q = (1/5, 0, 0), ×2, 41 cm⁻¹, 3.1 km/s, 14 ps, 2.9%; branch 1 at q = (1/5, 1/3, −1/7), ×4, 43 cm⁻¹, 2.7 km/s, 11 ps, 2.9%. The modes nearest Γ also stand for the longer waves that the mesh misses, so their shares, and those of the lowest frequencies, depend on the mesh. The four-phonon rates are sampled at random, so the lifetime and share of a mode that is scattered mostly that way can be far off.", "It would be 25% higher without four-phonon scattering, the same with one isotope of each element, and the same by relaxation times, which treat every collision as resisting the flow. Tunnelling between modes gives 34% of it, or 1.1 W/(m K), which is left out of the shares of the heat above. Our own correction for the longest sound waves, which phono3py's mesh samples poorly, gives 13% of the conductivity. In grains of 100 nm, whose walls scatter every phonon, it is 2.81 W/(m K), or 88% as much. That includes 1.1 W/(m K) of tunnelling, which was calculated again with the walls' scattering added to the modes' widths. Of the heat in those grains, tunnelling aside, half is carried below 64 cm⁻¹ and nine tenths below 186, and the lowest three branches carry 57%. Tunnelling isn't calculated again for the mean values without four-phonon scattering and with one isotope of each element, but is held at 1.1 W/(m K).", "By the fitted force constants, the lowest optical mode at Γ is 40 cm⁻¹, moving the atoms mostly along c, with 48% of its kinetic energy on Sn and 44% on O (12% on O1 and 12% on O2); and the lowest mode of the waves that double the cell, at q = (0, 1/2, 0), is 28 cm⁻¹, moving the atoms mostly along c, with 46% of its kinetic energy on O (12% on O1 and 12% on O2) and 46% on Sn. Under 40 cm⁻¹ the fit can be off by tens of cm⁻¹, and can hide a weak instability. A mode can be low because its atoms are heavy, so these shares needn't show which atom is held most loosely.", "At 600 K its phonons are strongly damped. Heat then also shifts their frequencies, which is left out, and can change the value by a third or more. The widths and the four-phonon share may be too high, and the conductivity too low, since the crystal has stiff bonds, with phonons up to 3539 cm⁻¹, and where such bonds swing, as in a molecular ion, this method can overstate four-phonon scattering. Hydrogen's zero-point motion is large, and its effect on the force constants is left out. In our test, r²SCAN gave LiH 1.5 times its measured conductivity, and NaH 3 times a pressed pellet's.", "A separate calculation of its harmonic spectrum, by frozen waves, found no imaginary mode at its own wavevectors."]}, "run_times": {"this_property": ["Drawing of randomly displaced supercells: 8 s on 4 vCPUs (AMD EPYC).", "r²SCAN+rVV10 single point, 74 runs: from 7 s (126 atoms, 2 k-points) to 22 s (210 atoms, 2 k-points) on 16 vCPUs, summing to 15 min.", "r²SCAN DFPT permittivity and Born charges with their ground state (42 atoms, 32 k-points, further k-points of its own for the field's response): 17 s on 16 vCPUs (AMD EPYC).", "phono3py and FourPhonon, phonon Boltzmann transport with three-phonon scattering and randomly sampled four-phonon processes, after a fit of force constants to given forces (42 atoms, 105 three-phonon q-points): 24 min on 16 vCPUs (AMD EPYC).", "Together these used 10 vCPU-hours."]}}